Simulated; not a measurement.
{"material": "A free film of cubic (fluorite, Fm-3m) CeO2 with (110) faces, 8 layers of cations thick, at its crystal's own lattice, with 1 × (NH3 taken up) on each face of the cell", "series": ["A free film of cubic (fluorite, Fm-3m) CeO2 with (110) faces, 8 layers of cations thick, at its crystal's own lattice, with both faces ended alike. What changes is the ending.", "A free film of cubic (fluorite, Fm-3m) CeO2 with (110) faces, 8 layers of cations thick, at its crystal's own lattice, with n × (NH3 taken up) on each face of the cell. What changes is the number n."], "method": "Plane-wave PAW DFT in VASP 6.6.1, with static nuclei and a 600 eV cutoff, on a neutral periodic film of Ce16O32H6N2 with 14 Å of vacuum and a dipole correction. It was cut from the crystal's r²SCAN+rVV10 structure (indexed on a cell of 5.427, 5.427 and 5.427 Å at 90.0°, 90.0° and 90.0°), with a face of 5.427 × 7.675 Å at 90.0°. Energies are on a 2×1 k-mesh that is shifted off Γ. Levels are on a 2×2 one with Γ, which can miss a band's edge, and so are HSE06's energies, as differences from r²SCAN+rVV10's. One-shot HSE06 is HSE06's energy and levels on r²SCAN+rVV10's orbitals, without self-consistency. There is no vibrational energy, substrate or electrode. The learned potential PET-MAD, with an electrostatic term of ours, relaxed 483 arrangements of a face on 1 cut of the crystal, with the inside held, and then 32 whole films. With its steps, r²SCAN+rVV10 relaxed 1 structure. No larger cell was searched, and no other phase unless the film fell into it. Every atom was free, with no symmetry. The other functionals' values are single points on that structure and on its crystal's. By our own marks, a film keeps its phase if at most a twentieth of its middle layers' bonds break, as few are new, and as vectors they lie within 0.35 Å of the crystal's on average. A bond that moves by over 1.2 Å counts as broken.", "known_errors": ["r²SCAN+rVV10's adsorption energies of water, with no vibrations, against 10 heats measured on oxides' powders: 39% off on average (our mark is 25%), and 10 are too large in size; the changes between them are 59% off (mark 50%), and 26 of 33 go the right way. This missed our marks.", "r²SCAN+rVV10's adsorption energies of water and ammonia, with no vibrations, against 6 from thermal desorption off single faces of TiO2 and MgO: 24% off on average (our mark is 25%), and 5 are too large in size; the changes between them are 40% off (mark 50%), and 6 of 6 go the right way. This met our marks.", "r²SCAN+rVV10's surface energies with water, against 7 measured on powders: 62% off on average (our mark is 25%), and 0 are too large in size; the changes between them are 92% off (mark 50%), and 13 of 17 go the right way. This missed our marks.", "The crystals' ionisation energies in HSE06, one-shot or self-consistent, against 9 from photoemission on oxides and GaN: 7% off on average (our mark is 10%), and 3 are too large in size; the changes between them are 71% off (mark 50%), and 24 of 27 go the right way. This missed our marks.", "A search with twice the effort, from another seed, found a lower form, by over 0.02 J/m², in 3 of 34 films with an ending or moved ions that keep their phase. The largest gain was 0.09 J/m², or 8% of their mean surface energy.", "The records give the forms so found, but a film with no such start may have missed as much.", "With hydrogen on the faces, the levels depend on which of several nearly tied arrangements is lowest. In 33 of our first 94 watered films with several forms, those within 0.1 eV of each other differed by over 0.5 eV in the vacuum's step, and by up to 1.9 eV, or 30% of an ionisation energy.", "In PBEsol, Quantum ESPRESSO's energies for each area differ from VASP's by 1.1% on average, in 82 of our bare films.", "On average over the 20 of our bare CeO2 films that had both, one-shot HSE06 differs from self-consistent HSE06 by 1.1% in the energy for each area, -0.05 eV (-0.7%) in the ionisation energy and +1.02 eV (+32.1%) in the gap."], "thickness_at_the_crystal's_density_nm": 1.53, "r²SCAN+rVV10_phase": "Of the 96 bonds that its middle has as cut, it has broken 0, and it has made 0 new. As vectors they lie 0.05 Å from the crystal's. The coordination there is 8.0. So it keeps its phase.", "energies": {"about": "The film's energy over that of its crystal and the gases, for the area of its two faces, so it's their mean. The cell takes up 2 NH3, as free molecules at 0 K.", "surface_energy_J_per_m2": {"r²SCAN+rVV10": 1.096, "r²SCAN": 0.933, "PBEsol": 0.877, "LDA": 0.958, "one-shot HSE06": 0.919, "spread_as_percent_of_the_main_value": 20}, "the_compound's_usual_phase": "cubic (fluorite, Fm-3m)", "the_film's_energy_over_that_phase's_crystal_and_the_gases_meV_per_cation": {"r²SCAN+rVV10": 356.2, "r²SCAN": 303.2, "PBEsol": 285.1, "LDA": 311.3, "one-shot HSE06": 298.5}, "coverage": "2.40 × (NH3 taken up) per nm²", "energy_of_the_change_from_the_bare_film_eV": {"for": "each (NH3 taken up)", "r²SCAN+rVV10": -0.88, "r²SCAN": -0.739, "PBEsol": -0.72, "LDA": -0.995, "one-shot HSE06": -0.633, "methods_agree_on_the_sign": "yes"}}, "r²SCAN+rVV10_stress": {"about": "The film's stress beyond its crystal's, as the mean of its two faces. It's positive where a face would shrink, and x is along the cell's first axis.", "surface_stress_N_per_m": {"xx": -0.31, "yy": 3.1, "xy": 0.01}}, "levels_eV": {"the_top's_vacuum_over_the_bottom's": {"r²SCAN+rVV10": 0.0, "r²SCAN": 0.0, "PBEsol": 0.0, "LDA": 0.0}, "about_the_edges": "Against the vacuum beside each face. The film's own edges are its last filled and first empty levels, wherever in the film they lie. The crystal's edges are those of the bulk, placed by the mean potential at the middle layers' cations, so they leave out surface states and confinement.", "the_film's_own_edges": {"r²SCAN+rVV10": {"top": {"ionisation_energy": 4.55, "electron_affinity": 2.7}, "bottom": {"ionisation_energy": 4.55, "electron_affinity": 2.7}, "gap": 1.85}, "one-shot HSE06": {"top": {"ionisation_energy": 5.13, "electron_affinity": 0.97}, "bottom": {"ionisation_energy": 5.13, "electron_affinity": 0.97}, "gap": 4.16}}, "the_crystal's_edges": {"r²SCAN+rVV10": {"top": {"ionisation_energy": 4.89, "electron_affinity": 2.71}, "bottom": {"ionisation_energy": 4.9, "electron_affinity": 2.71}, "gap": 2.18}, "one-shot HSE06": {"top": {"ionisation_energy": 5.42, "electron_affinity": 0.98}, "bottom": {"ionisation_energy": 5.42, "electron_affinity": 0.99}, "gap": 4.44}}, "change_in_the_crystal's_ionisation_energy_from_the_bare_film_as_the_faces'_mean": {"r²SCAN+rVV10": -0.62, "one-shot HSE06": -0.62, "methods_agree_on_the_sign": "yes"}}, "r²SCAN+rVV10_structure": {"about": "Coordinations are Hoppe's effective ones, with their weighted bond lengths. An anion's charge is Bader's, with its hydrogens'. A face's anions are those down to 1.2 Å under its outer layer of cations.", "space_group_within_0.05_A": "P2_1", "its_cut_leaves_two_like_faces": true, "the_crystal": {"coordination": 8.0, "bond_A": 2.35, "bader_charge_e": 2.38, "anions": ["8 O on 4 cations at 2.35 Å, -1.19 e"]}, "layers_of_cations_from_the_top": {"coordination": [6.0, 7.9, 8.0, 8.0, 8.0, 8.0, 7.9, 6.0], "bond_A": [2.285, 2.352, 2.348, 2.351, 2.351, 2.348, 2.352, 2.285], "bader_charge_e": [2.32, 2.38, 2.38, 2.38, 2.38, 2.38, 2.38, 2.32]}, "spacings_between_them_A": [1.694, 2.034, 1.864, 1.961, 1.864, 2.034, 1.693], "their_changes_from_the_crystal's_percent": [-11.7, 6.0, -2.8, 2.2, -2.8, 6.0, -11.7], "each_face's_anions_and_any_foreign_ones_inside": {"top": ["1 NH3 on 1 cation at 2.75 Å, +0.03 e", "4 O on 3 cations at 2.31 Å, -1.17 e"], "bottom": ["1 NH3 on 1 cation at 2.75 Å, +0.03 e", "4 O on 3 cations at 2.31 Å, -1.17 e"]}, "cell_A": [[5.427, 0.0, 0.0], [0.0, 7.675, 0.0], [0.0, 0.0, 33.2]], "fractional_positions": {"H": "0.1417 0.7499 0.7896; 0.0638 0.6419 0.7485; 0.0640 0.8575 0.7484; 0.5632 0.8922 0.2516; 0.5632 0.1079 0.2516; 0.6405 0.0000 0.2104", "N": "0.1526 0.7497 0.7592; 0.6517 0.0000 0.2408", "O": "0.7390 0.5077 0.7030; 0.7395 0.9917 0.7029; 0.2618 0.0121 0.7002; 0.2614 0.4873 0.7002; 0.2494 0.7497 0.6459; 0.7481 0.2496 0.6453; 0.7480 0.7497 0.6441; 0.2499 0.2497 0.6427; 0.7481 0.4981 0.5869; 0.7479 0.0015 0.5868; 0.2485 0.9967 0.5868; 0.2486 0.5028 0.5867; 0.7485 0.7494 0.5291; 0.2483 0.2494 0.5290; 0.7483 0.2503 0.5285; 0.2487 0.7504 0.5285; 0.7487 0.9994 0.4714; 0.2484 0.4994 0.4714; 0.7483 0.5005 0.4709; 0.2486 0.0004 0.4708; 0.7485 0.2470 0.4132; 0.2479 0.7484 0.4131; 0.7484 0.7530 0.4131; 0.2480 0.2517 0.4130; 0.7499 0.5000 0.3571; 0.2479 0.9999 0.3558; 0.2481 0.5002 0.3547; 0.7493 0.0002 0.3541; 0.7618 0.7379 0.2997; 0.7617 0.2624 0.2997; 0.2394 0.2422 0.2970; 0.2394 0.7580 0.2970", "Ce": "0.5004 0.7495 0.6989; 0.4963 0.2495 0.6970; 0.9990 0.5000 0.6469; 0.9988 0.9993 0.6469; 0.4986 0.7498 0.5859; 0.4983 0.2497 0.5854; 0.9985 0.5003 0.5295; 0.9984 0.9994 0.5294; 0.4984 0.7504 0.4705; 0.4985 0.2495 0.4704; 0.9982 0.5001 0.4145; 0.9986 0.0000 0.4140; 0.4989 0.7504 0.3530; 0.4988 0.2498 0.3530; 0.9964 0.5001 0.3029; 0.0002 0.0000 0.3011"}}, "run_times": ["a crystal's r²SCAN+rVV10 relaxation in VASP, with steps from PET-MAD (12 atoms): 352 s on 16 vCPUs (AMD EPYC).", "a search of the faces with the learned potential PET-MAD, 5 runs (48 to 56 atoms): 302 to 375 s each on 16 vCPUs (AMD EPYC, Intel Xeon).", "a film's r²SCAN+rVV10 relaxation in VASP, with steps from PET-MAD, 2 runs (48 to 56 atoms): 707 to 898 s each on 16 vCPUs (AMD EPYC, Intel Xeon).", "relaxations with the learned potential PET-MAD, 2 runs (48 to 56 atoms): 44 to 60 s each on 8 vCPUs (AMD EPYC, Intel Xeon).", "a film's single points in VASP, in r²SCAN+rVV10, r²SCAN, PBEsol and the LDA, with Bader's charges by critic2, 2 runs (48 to 56 atoms): 1,208 to 1,220 s each on 16 vCPUs (AMD EPYC, Intel Xeon).", "a film's one-shot HSE06 single point in VASP, after one in r²SCAN+rVV10, 2 runs (48 to 56 atoms): 987 to 1,394 s each on 16 vCPUs (AMD EPYC).", "a crystal's single points in VASP, in r²SCAN+rVV10, r²SCAN, PBEsol and the LDA, with Bader's charges by critic2 (12 atoms): 156 s on 8 vCPUs (AMD EPYC).", "a crystal's one-shot HSE06 single point in VASP, after one in r²SCAN+rVV10, 2 runs (12 atoms): 147 to 158 s each on 8 vCPUs (AMD EPYC).", "a crystal's single points in VASP, in r²SCAN+rVV10, r²SCAN, PBEsol and the LDA, with Bader's charges by critic2 (12 atoms): 230 s on 16 vCPUs (AMD EPYC).", "a film's HSE06 single point in VASP, after one in r²SCAN+rVV10 (48 atoms): 6,214 s on 32 vCPUs (Intel Xeon).", "a crystal's HSE06 single point in VASP, after one in r²SCAN+rVV10 (12 atoms): 1,293 s on 16 vCPUs (AMD EPYC).", "a molecule's r²SCAN+rVV10 relaxation in VASP, and its single points in the other functionals (4 atoms): 344 s on 16 vCPUs (Intel Xeon)."]}